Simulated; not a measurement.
{"formula": "Ba2CaCu2HgO6", "space_group": "P4/mmm", "property": "magnetic ground state among collinear orders", "method": {"name": "r²SCAN+U (U = 3 eV on Cu)", "program": "dft", "known_error": "It can choose the wrong order, or give one to a crystal that really has none, and on three antiferromagnets of divalent Cu in our tests, r²SCAN with a U made the strongest coupling 1.3 to 1.9 times the measured one. Its competing phases and elements may have used one too. Put on one zero, their energies agreed within 0.13 meV per atom in nine of ten, but about one magnetic run in fifty ended in another state."}, "notes": ["The moments are spins alone, and a site's is that within a sphere whose radius is about 0.4 of its atom's shortest bond.", "The values with spin–orbit coupling rest on a further run, with no atom moved and the spins started along c. All the others leave it out.", "In our tests on ten oxides and oxychlorides of divalent Cu, the gap in r²SCAN with a U missed measured ones by 0.4 eV on average, and was from 1.0 too narrow to 0.4 too wide."], "caution": "Some of these results are doubtful; see the notes after them.", "values": {"magnetic_order": "antiferromagnetic", "kind_of_order_is_decided_in_this_method": true, "net_moment_μB_per_formula_unit": 0.0, "site_moments_μB": {"Cu": [0.55, -0.55]}, "with_spin_orbit": {"sizes_of_spin_moments_μB": {"Cu": 0.56}}, "without_it_on_the_same_k_points": {"sizes_of_spin_moments_μB": {"Cu": 0.56}}, "list_of_orders": [{"order": "the ground state's order (spins opposed in all of the Cu–Cu pairs at 2.99 Å, all at 3.87 Å and all at 9.83 Å)", "energy_meV_per_magnetic_atom": -148}, {"order": "spins opposed in all of the Cu–Cu pairs at 2.99 Å, all at 3.87 Å and none at 9.83 Å", "energy_meV_per_magnetic_atom": -148}, {"order": "spins opposed in none of the Cu–Cu pairs at 2.99 Å, all at 3.87 Å and all at 9.83 Å", "energy_meV_per_magnetic_atom": -145}, {"order": "spins opposed in none of the Cu–Cu pairs at 2.99 Å, all at 3.87 Å and none at 9.83 Å", "energy_meV_per_magnetic_atom": -145}, {"order": "parallel spins (0.2 μB on Cu)", "energy_meV_per_magnetic_atom": 0}]}, "structure": {"cell": {"a": 3.874, "c": 12.791}, "sites": [["Ba", "2g", 0, 0, 0.2704], ["Ca", "1a", 0, 0, 0], ["Cu", "2h", 0.5, 0.5, 0.1178], ["Hg", "1d", 0.5, 0.5, 0.5], ["O", "2h", 0.5, 0.5, 0.3457], ["O", "4i", 0, 0.5, 0.1215]], "relaxed_in": "r²SCAN+U (U = 3 eV on Cu)", "starting_structure": "a calculated one from the Materials Project"}, "ground_state": {"method": "r²SCAN+U", "program": "dft", "energy_above_hull_meV_per_atom": 2}, "notes_on_the_results": {"notes": ["By their coarse meshes of k-points, the list's energies can be several meV off.", "Spins are opposed in all of the Cu–Cu pairs at 3.01 Å and in all at 3.87 Å. The spins form (112) layers 1.3 Å apart, two up and two down. The pairs that O bridges at over 140° are Cu–O–Cu at 3.87 Å (177°), all opposed.", "This is the lowest state found from 15 collinear starts. The list's distances and energies, per Cu, are from rougher runs with fewer k-points, on the structure relaxed from parallel spins. With the two compared states relaxed and with the full k-points, this state lies 154 meV per Cu below the state without moments. In the list, the state at 0 is a metal.", "The electrons with a U may settle in several states, and this is the lowest that a search found in this cell."]}}